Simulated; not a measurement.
{"formula": "TiCoZn", "space_group": "Cmcm", "property": "Bader charges", "method": {"name": "r²SCAN, with Bader's analysis of the density", "program": "our DFT code", "known_error": "In our tests on over 100 crystals, our DFT code's and VASP's mean charges of an element differed by 0.01 e in the median, and by about 0.3 e at most, in perchlorates, where our DFT code's match a calculation with all the electrons."}, "notes": ["A Bader charge is not an oxidation state: in a salt it's usually smaller, and in an alloy it also counts how the atoms share the space.", "Our own script averages the atoms' charges, and gives any maximum of the density on a bond between two like atoms of a non-metal or metalloid to those atoms.", "Electrons between the atoms, as in an electride, count as an atom's unless the density has a maximum there.", "The remaining notes are on the crystal's structure and ground state.", "r²SCAN puts the magnetic metals Cr, Fe and Co too low in energy beside many of their compounds, so one that has been made can seem unstable, most of all where that element is among its competing phases."], "caution": "The crystal's structure or ground state is in some doubt; see the notes after the results.", "structure": {"cell": {"a": 3.975, "b": 8.181, "c": 4.91}, "sites": [["Ti", "4c", 0, 0.2954, 0.25], ["Co", "4c", 0, 0.6063, 0.25], ["Zn", "4a", 0, 0, 0]], "relaxed_in": "r²SCAN", "starting_structure": "a calculated one from the Alexandria database"}, "values": {"mean_charges_e": {"Ti": 1.34, "Co": -1.11, "Zn": -0.24}, "mean_basin_volumes_Å3": {"Ti": 10.4, "Co": 16.1, "Zn": 13.5}}, "ground_state": {"method": "r²SCAN", "program": "our DFT code", "energy_above_hull_meV_per_atom": 78, "magnetic_order": "antiferromagnetic", "kind_of_order_is_decided_in_this_method": false}, "notes_on_the_results": {"notes": ["The remaining notes are on the crystal's structure and ground state.", "The magnetic order is undecided, since the lowest states are too close to rank with confidence. DFT often gives a metal weak moments that the real one lacks, so this one's may not be real."]}, "run_times": {"this_property": ["Our DFT code, r²SCAN single point with Bader charges, 2 runs (12 atoms, 540 k-points, spin-polarised): 51 to 55 s each on 16 vCPUs (AMD EPYC)."]}}